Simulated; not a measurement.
{"formula": "Ta2S", "space_group": "Pbcm", "property": "plasma frequency and Fermi velocity", "method": {"name": "r²SCAN", "program": "The DFT code and BoltzTraP2 26.3.1", "known_error": "In our tests on 28 metals, its plasma frequencies missed the measured ones by 13% in the median and were mostly too high, most of all in the magnets Fe and FeSn, at 1.7 and 2.6 times the measured."}, "notes": ["BoltzTraP2 interpolated the bands from 420 irreducible k-points. The sums over the Fermi surface are at 300 K, without spin–orbit coupling. The plasma frequency is Drude's, unscreened. All electrons are taken to have one mean free path λ, which isn't calculated. Correlations that make electrons heavier are left out."], "values": {"plasma_frequency_eV": 1.61, "rms_fermi_velocity_1e5_m_per_s": 2.34, "resistivity_times_mean_free_path_1e-16_ohm_m2": 47.9, "lowest_plasma_frequency_eV": 1.32, "highest_plasma_frequency_eV": 1.94, "resistivity_times_mean_free_path_along_best_axis_1e-16_ohm_m2": 36.2, "resistivity_times_mean_free_path_along_worst_axis_1e-16_ohm_m2": 67.9}, "structure": {"cell": {"a": 7.386, "b": 5.616, "c": 15.254}, "sites": [["Ta", "4d", 0.0088, 0.1329, 0.25], ["Ta", "4d", 0.3498, 0.8719, 0.25], ["Ta", "8e", 0.0956, 0.6045, 0.5908], ["Ta", "8e", 0.2822, 0.1044, 0.6545], ["S", "4c", 0.1778, 0.25, 0], ["S", "8e", 0.4126, 0.7334, 0.5982]], "relaxed_in": "r²SCAN", "starting_structure": "a measured one from the Crystallography Open Database"}, "ground_state": {"method": "r²SCAN", "program": "dft", "energy_above_hull_meV_per_atom": 27, "magnetic_order": "none"}, "notes_on_the_results": {"notes": ["The plasma frequency is 1.94 eV along b, 1.51 along a and 1.32 along c, with a root mean square of 1.61.", "The resistivity times λ is 36.2 × 10⁻¹⁶ Ω m² along b, 49.3 along a and 67.9 along c, with a harmonic mean of 47.9.", "The remaining notes are on the crystal's structure and ground state.", "An estimate puts this formula's other structure higher. It rests on a stored DFT result in the DFT code's r²SCAN+rVV10, shifted by a fit to the scale of the DFT code's r²SCAN. Only the shift depends on a structure that a learned potential relaxed."]}, "run_times": {"this_property": ["r²SCAN single point with band energies, 7 runs (36 atoms, 80 k-points): from 76 s (bands at 33 k-points) to 7.1 min (bands at 320 k-points) on 16 vCPUs (AMD EPYC), summing to 24 min.", "BoltzTraP2, band interpolation and Boltzmann transport, 4 runs (36 atoms, 10 bands): from 1 s (33 irreducible k-points) to 3 s (420 irreducible k-points) on 4 vCPUs (AMD EPYC), summing to 8 s.", "Together these used 6.3 vCPU-hours."]}}